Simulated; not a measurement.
{"formula": "Ba3Bi4O12", "space_group": "Im-3m", "property": "surface energy and work function", "of": {"face": "(1 1 0)", "termination": "half a plane of Ba2Bi2, with O at 0.14 Å beneath it as cut"}, "method": {"name": "r²SCAN on a slab", "program": "dft", "known_error": "In our r²SCAN tests, work functions were 0.2 eV too low on average and up to 0.7 (37 faces of 16 crystals), and five elements' mean surface energies within 21% of measurement; compounds' are untested."}, "notes": ["The surface stress is rough: in our test on one face of a metal, it went from 0.8 to 1.9 N/m with the mesh and the thickness.", "The cut leaves half of one plane on each side, and a face that ends in a whole plane can have very different values.", "The cut breaks 23.2 Ba–O (2.89 to 3.03 Å) and 11.6 Bi–O (2.14 Å) bonds per nm², for the two new faces together.", "The slab is bare and stoichiometric. A learned potential (PET-OMat) chose its cut and starting positions, from which r²SCAN relaxed it, with its middle held. A reconstruction may have been missed, and no other thickness was tried.", "The values leave out spin–orbit coupling."], "caution": "Some of these results are doubtful; see the notes after them.", "values": {"surface_energy_J_per_m2": 1.18, "work_function_eV": 5.58, "tensile_surface_stress_averaged_over_directions_N_per_m": 1.1, "outer_atoms_move_out_from_slab_middle_A": {"Ba": -0.2, "Bi": -0.49}}, "structure": {"cell": {"a": 8.556}, "sites": [["Ba", "6b", 0, 0.5, 0.5], ["Bi", "8c", 0.25, 0.25, 0.25], ["O", "24h", 0, 0.2612, 0.2612]], "relaxed_in": "r²SCAN", "starting_structure": "a calculated one from the Alexandria database", "slab": {"atoms": 38, "thickness_A": 12.1, "surface_cell": {"a": 7.41, "b": 7.41, "gamma": 109.5}}}, "ground_state": {"method": "r²SCAN", "program": "dft", "energy_above_hull_meV_per_atom": 21, "magnetic_order": "none"}, "notes_on_the_results": {"notes": ["Relaxing moves O atoms by up to 1.7 Å, so the values are of a face that has rearranged, and may no longer end as it was cut.", "Another cut of this face gives 1.24 J/m², as the mean of its two sides.", "Another cut of this face gives 1.02 J/m², as the mean of its two sides.", "The remaining notes are on the crystal's structure and ground state.", "The crystal's relaxation began in space group Im-3 with 19 atoms in the primitive cell, and ended within 0.03 Å of the higher symmetry of space group Im-3m.", "By the formula's charges, its Bi has a partly filled s shell, so in the real crystal those ions may split into two valences and open a gap. In our tests BaBiO₃, SrBiO₃ and BiO₂ were metals with one Bi site, but had gaps in lower forms with two."]}, "run_times": {"this_property": ["The learned potential PET-OMat, first guess at the structure, which DFT may not use (19 atoms): 8 s on 4 vCPUs (Intel Xeon).", "The learned potential PET-OMat, screening and relaxations of candidate slabs, 4 runs: from 71 s (at most 112 atoms, 1 face) to 6.5 min (at most 112 atoms, 6 faces) on 16 vCPUs (AMD EPYC), summing to 12 min.", "r²SCAN relaxation in a fixed cell, 6 runs (cell with vacuum): from 32 s (38 atoms, 25 k-points, 6 steps) to 8.8 min (76 atoms, 15 k-points, 7 steps) on 16 vCPUs, summing to 15 min.", "r²SCAN single point, 9 runs: from 33 s (19 atoms, 672 k-points) to 3.1 min (38 atoms, 64 k-points, cell with vacuum) on 16 vCPUs, summing to 15 min.", "r²SCAN single point with band energies (76 atoms, 28 k-points, bands at 17 k-points, cell with vacuum): 10 min on 16 vCPUs (Intel Xeon).", "Together these used 14 vCPU-hours.", "These runs were for 6 cuts of its faces together."]}}